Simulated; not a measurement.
{"formula": "C9H12BNO4", "space_group": "P2_1", "property": "effective masses", "method": {"name": "r²SCAN+rVV10 without spin–orbit coupling or phonons, as the bare bands' conductivity masses, averaged over each edge's carriers at 300 K", "program": "The DFT code and BoltzTraP2 26.3.1"}, "notes": ["A carrier's mass is the harmonic mean over directions.", "The distance to the next band is the least at one k-point, among the states within 0.1 eV of the edge.", "Values are capped at 50 mₑ. A heavier mass is only rough, and the interpolation's noise can make it far too light.", "Coordinates of k are in the reciprocal axes of the conventional cell.", "The remaining notes are on the crystal's structure and ground state.", "In a crystal of molecules, the gap in r²SCAN+rVV10 was typically 35 to 45% narrower than by G₀W₀ in our tests."], "structure": {"cell": {"a": 5.253, "b": 7.122, "c": 12.051, "beta": 104.43}, "sites": [["C", "2a", 0.028, 0, 0.1178], ["C", "2a", 0.047, 0.0477, 0.4921], ["C", "2a", 0.0658, 0.9974, 0.0078], ["C", "2a", 0.1042, 0.0904, 0.376], ["C", "2a", 0.1586, 0.9016, 0.3259], ["C", "2a", 0.2044, 0.9102, 0.2081], ["C", "2a", 0.2826, 0.9058, 0.984], ["C", "2a", 0.4227, 0.8218, 0.1859], ["C", "2a", 0.4603, 0.8201, 0.0758], ["H", "2a", -0.0107, 0.8113, 0.3242], ["H", "2a", 0.0651, 0.6604, 0.6791], ["H", "2a", 0.0751, 0.5663, 0.0615], ["H", "2a", 0.1442, 0.5687, 0.8669], ["H", "2a", 0.1653, 0.993, 0.6983], ["H", "2a", 0.2985, 0.3424, 0.43], ["H", "2a", 0.3275, 0.8354, 0.3843], ["H", "2a", 0.3666, 0.2502, 0.9374], ["H", "2a", 0.3654, 0.2565, 0.311], ["H", "2a", 0.3557, 0.253, 0.1109], ["H", "2a", 0.4395, 0.2514, 0.7446], ["H", "2a", 0.5046, 0.1553, 0.4356], ["B", "2a", 0.312, 0.9019, 0.8576], ["O", "2a", 0.1243, 0.9849, 0.7748], ["O", "2a", 0.1904, 0.5189, 0.509], ["O", "2a", 0.2415, 0.0324, 0.5765], ["O", "2a", 0.4827, 0.3119, 0.1731], ["N", "2a", 0.3339, 0.2192, 0.3892]], "relaxed_in": "r²SCAN+rVV10", "starting_structure": "a measured one from the Crystallography Open Database"}, "values": {"electron_mass_mₑ": 4.5, "electron_masses_by_direction_mₑ": {"along b": 2.4, "at 11° from a": 5.1, "at 11° from the normal to the ab plane": 17}, "electron_density_of_states_mass_mₑ": 6.0, "effective_density_of_conduction_states_at_300_K_per_cm3": 3.7e+20, "conduction_bottom_at": "near k = (0.28, 0, 0.12)", "distance_to_the_next_conduction_band_eV": 0.13, "hole_mass_mₑ": 3.2, "hole_masses_by_direction_mₑ": {"along a": 1.5, "along b": 3.8, "normal to the ab plane": "over 50"}, "hole_density_of_states_mass_mₑ": 3.4, "effective_density_of_valence_states_at_300_K_per_cm3": 1.6e+20, "valence_top_at": "zone-boundary point k = (0.5, 0, 0)", "distance_to_the_next_valence_band_eV": 0.11}, "ground_state": {"method": "r²SCAN+rVV10", "program": "dft", "energy_above_hull_meV_per_atom": 143, "magnetic_order": "none"}, "notes_on_the_results": {"notes": ["Holes, whose edge lies at the zone-boundary point k = (0.5, 0, 0): 1.47 mₑ along a, 3.83 along b and 95 normal to the ab plane, with a harmonic mean of 3.16. Their density-of-states mass, with all bands and valleys, is 3.44 mₑ. At the edge's own wavevector, the next band lies 0.16 eV lower. Among the states within 0.1 eV of the edge, that vertical distance falls to about 0.11 eV.", "The remaining notes are on the crystal's structure and ground state.", "Its volume ends 6% smaller than in the measured structure from which it began. The calculation leaves out thermal and zero-point expansion."], "on_the_method": {"known_error": "We have no test on crystals of molecules or on bands as narrow as its electrons' and holes', whose masses depend strongly on the functional, and whose real carriers often hop as small polarons."}}, "run_times": {"this_property": ["r²SCAN+rVV10 single point with band energies, 6 runs (54 atoms, 24 k-points): from 13 s (bands at 39 k-points) to 53 s (bands at 320 k-points) on 16 vCPUs, summing to 3.5 min.", "BoltzTraP2, band interpolation and Boltzmann transport (54 atoms, 7 bands, 435 irreducible k-points): 4 s on 4 vCPUs (AMD EPYC).", "Together these used 56 vCPU-minutes."]}}